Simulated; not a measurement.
{"formula": "Ca3Y5Se8", "space_group": "R-3m", "property": "optical response and colour of a metal", "method": {"name": "r²SCAN", "program": "dft", "known_error": "In our tests on 21 metals, its reflectance near 633 nm missed the measured one by 4 percentage points in the median, but by 19 to 28 in copper, TiN and AuAl₂, and in an earlier test by 38 in VN."}, "notes": ["The spectrum is that of independent particles, without local fields or spin–orbit coupling. The free electrons' damping isn't calculated, but taken as 0.1 eV. The transitions between bands are smeared by 0.1 eV, and their lifetimes, which would smooth peaks and dips, are left out.", "A reflectance is a flat surface's at normal incidence, and the colour is that of its mirror reflection in daylight. They and ε are means over polarisations. The film is free-standing and has that mean ε, and the sunlight is AM1.5G. The sphere is far smaller than the wavelength, and a value for a range is a mean over photon energy. The dip is the lowest clear local minimum from 390 to 750 nm, and its place is only rough.", "The lowest plasmon is taken as the first energy at which ε₁ rises through zero with an ε₂ under 2, or under 5 if that zero is sharp. The strongest peak of energy loss can lie far higher."], "values": {"unscreened_plasma_energy_of_free_electrons_eV": 4.28, "least_unscreened_plasma_energy_over_polarisations_eV": 3.99, "polarisation_of_plasmon_and_onset": "none, as they are those of the mean ε", "lowest_plasmon_eV": 2.19, "interband_onset_eV": null, "width_of_clear_window_above_plasmon_eV": 0.0, "reflectance_percent": {"450 nm": 7, "550 nm": 12, "633 nm": 46, "650 nm": 52}, "permittivity_at_633_nm": {"ε1": -1.4, "ε2": 1.6}, "dip_in_reflectance": {"wavelength_nm": 510, "reflectance_percent": 5}, "interband_ε2": {"0.5 eV": 25, "0.75 eV": 15, "1 eV": 5.1, "1.25 eV": 2.2, "1.5 eV": 1.4, "2 eV": 1.3, "3 eV": 0.89, "5 eV": 5.9}, "plasmonic_quality_−ε1/ε2_at_633_nm": 0.9, "colour_CIELAB": {"L*": 49, "a*": 37, "b*": 31, "C*": 48}, "sunlight_absorbed_by_an_opaque_piece_percent": 45, "daylight_through_a_10_nm_film_percent": 87, "width_of_hyperbolic_range_eV": 0.0, "absorption_of_a_small_sphere_in_water_um2_per_um3": {"400 to 700 nm": 23, "700 to 1350 nm": 27}, "mean_interband_ε2_from_800_to_2500_nm": 8.1}, "structure": {"cell": {"a": 8.192, "c": 20.218}, "sites": [["Ca", "9d", 0.5, 0, 0.5], ["Y", "3a", 0, 0, 0], ["Y", "3b", 0, 0, 0.5], ["Y", "9e", 0.5, 0, 0], ["Se", "6c", 0, 0, 0.2512], ["Se", "18h", 0.1662, 0.8338, 0.5838]], "relaxed_in": "r²SCAN", "starting_structure": "a calculated one from the Alexandria database"}, "ground_state": {"method": "r²SCAN", "program": "dft", "energy_above_hull_meV_per_atom": 17, "magnetic_order": "none"}, "notes_on_the_results": {"notes": ["The free electrons' plasma energy is 4.28 eV (4.4 across c and 4.0 along c). With the transitions between bands, the lowest plasmon lies at 2.19 eV, where the mean ε₁ rises through zero and ε₂, with the free electrons' part, is 1.3. By axis, the lowest plasmons are: 2.20 eV across c and 2.19 eV along c.", "Up to 8 eV, the mean ε₂ of the transitions between bands has a local peak of 8.1 at 6.5 eV. It is already over 1 at 0.3 eV, the lowest energy that is looked at, so no onset is given. But it falls under 1 higher up. Counting only energies below 5 eV, it stays there longest from 2.78 eV, and that stretch ends at 3.50 eV. It is over 1 at the plasmon, so no clear window, in which it would stay under 1, opens there.", "At 633 nm, by axis, ε is −1.5 + 1.3i across c and −1.3 + 2.1i along c. Depending on the polarisation, it reflects 50% across c and 39% along c, a contrast of 11 points.", "Between 0.5 and 5 eV, a small sphere of it in water absorbs with its most prominent peak at 1.74 eV, where its cross-section for each volume is 107 μm² per μm³ and ε is −3.4 + 1.4i for the polarisation that absorbs most. The sphere's plasmon needs ε₁ near −3.5 and a small ε₂.", "From 7.36 eV to 7.46 eV, ε₁ is negative for one polarisation and positive for another. But to count as hyperbolic it has to be larger in size than ε₂ in both, and no such range is 0.05 eV wide. Within that stretch it comes nearest at 7.42 eV, where ε is −0.15 + 7.1i across c and 0.13 + 7.2i along c."]}, "run_times": {"this_property": ["r²SCAN single point with independent-particle optics (16 atoms, 196 k-points, 257 bands, k·p interpolation between the k-points): 5.6 min on 4 vCPUs (AMD EPYC)."]}}